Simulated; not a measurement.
{"formula": "KScGe2Cl8", "space_group": "P-1", "property": "refractive index and optical absorption", "method": {"name": "r²SCAN+rVV10 by independent particles, moved to HSE06's gap, without excitons, local fields, phonons or spin–orbit coupling", "program": "dft", "known_error": "In our tests on 54 crystals with direct gaps over 1.2 eV, it missed the refractive index measured below the gap by 3% on average, while Abbe numbers were about a quarter too high, and absorption near the edge was often only half the measured."}, "notes": ["Local fields would lower the index and the absorption most for light polarised perpendicular to its layers. In our tests on four layered semiconductors, that index less the one within the layers was 0.2 to 0.6 too high, so a large birefringence may be half the real one, and a small one many times too small or of the wrong sign.", "The onsets rest on HSE06's gap, which is too narrow in such halides, and leave out excitons, which lower a real edge and so take back part of that error. In our tests on five, that gap lay from 1.5 eV under the measured edge of absorption to 0.3 above it.", "Coordinates of k are in the reciprocal axes of the conventional cell.", "The remaining notes are on the crystal's structure and ground state.", "The gap of a halide in r²SCAN+rVV10 is typically 25 to 35% too narrow, by our tests."], "caution": "The crystal's structure or ground state is in some doubt; see the notes after the results.", "structure": {"cell": {"a": 5.882, "b": 7.012, "c": 8.001, "alpha": 91.07, "beta": 102.75, "gamma": 96.29}, "sites": [["K", "1a", 0, 0, 0], ["Sc", "1b", 0, 0, 0.5], ["Ge", "2i", 0.4732, 0.6164, 0.2611], ["Cl", "2i", 0.147, 0.7136, 0.379], ["Cl", "2i", 0.21, 0.2203, 0.3426], ["Cl", "2i", 0.2633, 0.6253, -0.0127], ["Cl", "2i", 0.3516, 0.0487, 0.7526]], "relaxed_in": "r²SCAN+rVV10", "starting_structure": "a calculated one from the Alexandria database"}, "values": {"refractive_index_at_long_wavelengths": 1.9, "electronic_permittivity": 3.61, "refractive_index_at_589_nm": 1.95, "refractive_index_at_589_nm_by_polarisation": {"at 51° from a": 1.89, "at 36° from b": 1.97, "at 39° from a": 2.0}, "birefringence_at_long_wavelengths": 0.093, "birefringence_at_589_nm": 0.113, "abbe_number": 23, "onset_of_direct_absorption_at_1_per_μm_eV": 4.37, "onset_above_band_gap_eV": 0.16, "onset_of_direct_absorption_at_10_per_μm_eV": 4.45, "direct_absorption_at_589_nm_per_μm": 0, "efficiency_of_an_ideal_solar_cell_0.5_μm_thick_by_direct_absorption_percent": 0.0}, "ground_state": {"method": "r²SCAN+rVV10", "program": "dft", "energy_above_hull_meV_per_atom": 48, "magnetic_order": "none"}, "notes_on_the_results": {"notes": ["Every transition is moved up by 0.88 eV, which makes the least direct gap 4.37 eV, as in HSE06. The band gap in HSE06 is 4.21 eV, and without phonons nothing is absorbed between the two.", "The transition across r²SCAN+rVV10's least direct gap, at the zone-boundary point k = (0, 0.5, 0), is weak: its Kane energy 2|p|²/m is 0.67 eV, as a mean over polarisations. The first transition at that point whose mean Kane energy is 1 eV or more lies 1.51 eV higher. But absorption is strong just above that gap, so the transition across the least direct gap doesn't describe the edge.", "Some polarisation reaches 1 per μm at 4.37 eV, and at 4.63 eV all of them do, a spread of 0.26 eV. The first polarisation lies at 19° from b and the last at 36° from c, 85° apart.", "Up to 11 eV, the mean ε₂, smoothed by 0.1 eV, has peaks of 2.0 at 4.7 eV, 4.4 at 6.0 eV and 4.7 at 7.3 eV.", "The remaining notes are on the crystal's structure and ground state.", "The crystal's relaxation moved far from the starting structure."]}, "run_times": {"this_property": ["HSE06 single point with band energies (12 atoms, 24 k-points, bands at 4 k-points): 19 s on 16 vCPUs (Intel Xeon).", "r²SCAN+rVV10 single point with independent-particle optics (12 atoms, 60 k-points, 115 bands, k·p interpolation between the k-points): 27 s on 16 vCPUs (Intel Xeon).", "r²SCAN+rVV10 single point with independent-particle optics (12 atoms, 60 k-points, 1 k-point for the optics, 31 empty bands): 14 s on 16 vCPUs (Intel Xeon).", "Together these used 16 vCPU-minutes."]}}